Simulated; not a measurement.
{"material": "amorphous Zr₅₃Ta₄₀Lu₇ oxide", "nominal_atomic_percent": {"Lu": 2.21, "O": 68.4, "Ta": 12.64, "Zr": 16.75}, "how_its_cells_were_made": "The learned potential PET-MAD-S 1.6 cooled 6 melts of about 99 atoms (starting temperature 4200 to 4500 K) at 92 to 98 K/ps, with its pressure corrected to DFT's, to 45% of their starting temperature, and then to 300 K in a few ps. VASP, in r²SCAN+rVV10 without spin, then relaxed each glass's atoms and volume at 0 K. Springs kept the hot anions from pairing. So fast a quench leaves more disorder than a real glass has, and the composition may really crystallise or unmix.", "cell": "Number 2 of 6. One cell's values scatter about the glass's.", "atoms_in_the_cell": {"Lu": 3, "O": 69, "Ta": 13, "Zr": 16}, "structure": {"method": "A learned potential's quench, last relaxed in r²SCAN+rVV10 by our DFT code.", "cubic_cell_side_angstrom": 10.96, "positions_angstrom": {"Lu": [[9.52, 0.08, 4.36], [8.57, 6.69, 3.41], [6.1, 1.31, 5.26]], "O": [[5.37, 5.34, 5.48], [0.25, 0.23, 6.05], [0.55, 9.93, 0.43], [10.83, 7.75, 8.76], [9.09, 2.73, 1.47], [3.6, 2.59, 1.23], [8.77, 4.82, 7.09], [6.0, 6.85, 3.24], [2.54, 0.66, 4.62], [10.33, 1.8, 9.16], [10.17, 7.0, 4.82], [3.13, 8.9, 10.84], [6.39, 9.6, 10.94], [6.36, 9.96, 8.41], [6.23, 10.13, 5.64], [2.07, 1.49, 9.94], [3.89, 9.87, 6.6], [7.73, 1.17, 8.5], [7.4, 7.85, 5.3], [8.05, 1.89, 4.29], [10.62, 3.87, 4.48], [3.7, 6.06, 8.14], [8.64, 10.5, 6.28], [2.58, 8.38, 8.17], [8.15, 3.46, 9.5], [5.56, 7.7, 7.12], [4.79, 2.24, 3.8], [0.55, 10.45, 8.84], [9.17, 5.72, 9.89], [0.65, 4.96, 7.47], [4.34, 0.29, 9.74], [6.23, 4.89, 8.13], [8.8, 9.63, 8.56], [4.32, 8.12, 4.72], [0.68, 1.94, 0.92], [9.32, 10.94, 10.71], [3.32, 0.06, 2.03], [6.23, 4.71, 10.84], [5.16, 2.84, 9.45], [6.74, 3.43, 1.96], [10.14, 2.47, 6.74], [7.7, 6.13, 1.42], [1.16, 6.95, 10.91], [10.0, 5.06, 1.93], [1.87, 2.84, 3.41], [5.62, 7.14, 10.23], [7.08, 2.91, 6.47], [4.01, 5.04, 2.8], [7.86, 5.13, 4.69], [1.43, 4.42, 1.48], [5.14, 8.81, 1.98], [1.7, 8.79, 5.67], [6.31, 0.08, 3.22], [3.69, 4.89, 10.78], [7.85, 8.65, 2.6], [0.36, 4.1, 10.01], [5.12, 1.62, 7.27], [8.64, 8.3, 10.95], [10.81, 1.53, 3.75], [8.92, 0.11, 2.3], [10.35, 7.54, 2.12], [10.75, 9.63, 3.39], [2.91, 6.3, 5.77], [2.85, 3.53, 8.6], [7.97, 7.4, 7.79], [2.49, 3.5, 5.88], [6.9, 1.11, 0.22], [1.82, 6.8, 2.92], [2.37, 1.1, 7.33]], "Ta": [[0.31, 0.71, 10.47], [4.47, 6.22, 4.17], [3.26, 1.68, 2.97], [7.3, 9.21, 7.02], [3.77, 1.62, 8.61], [9.14, 7.49, 9.29], [2.24, 10.57, 6.12], [7.52, 10.77, 9.9], [0.69, 6.19, 1.54], [6.71, 2.86, 8.35], [3.73, 7.88, 6.76], [5.03, 5.57, 9.54], [2.42, 4.82, 7.15]], "Zr": [[9.74, 9.47, 1.51], [7.44, 1.48, 2.16], [4.37, 10.14, 0.56], [2.05, 3.44, 10.71], [7.11, 6.0, 6.43], [10.88, 3.18, 2.43], [9.95, 0.34, 7.71], [0.88, 2.33, 5.29], [1.47, 8.67, 9.78], [0.64, 7.97, 4.14], [6.65, 7.82, 1.02], [4.95, 4.05, 1.38], [6.11, 9.03, 3.87], [8.82, 3.55, 5.39], [10.03, 3.91, 8.53], [8.23, 4.4, 0.56]]}}, "density": {"method": "The volume that VASP's r²SCAN+rVV10 gave after the learned potential's quench.", "known_error": "It was 4% from the measured density (root mean square) in 45 oxide glasses and dense films.", "g_per_cm3": 6.86}, "thermal_conductivity": {"method": "Calculated by the harmonic theory of Allen and Feldman, in r²SCAN+rVV10 without spin, by our plane-wave PAW DFT code. That relaxed the cell's atoms again at its volume, to 0.003 eV/Å, and found its force constants by perturbation theory, at 500 eV and Γ. They were interpolated to 4×4×4 wavevectors, with the long-ranged forces of the Born charges. A mode's diffusivity sums its couplings to the others by the heat flux, and we gave that sum's delta function a Gaussian's standard deviation of 1.1 meV, which is four spacings of the lower half of the modes. The modes have Bose–Einstein statistics, and the structure is frozen at every temperature. Anharmonicity, the long free paths of sound waves, any electrons' heat and a film's interfaces are left out.", "known_error": "It usually reads low, and it failed its check on films. For about 55 bulk oxide glasses at room temperature, it gave a median 0.8 of the measured value, and 0.65 to 1.1 for eight in ten. About a quarter of those were measured as diffusivities, which we multiplied by our own heat capacities. For 19 oxide and nitride films the median was 0.8 too, but that range was 0.5 to 1.6, and it predicted the changes between one laboratory's films no better than assuming none. In–Zn and In–Ga–Zn oxides read 0.45 to 0.75, and no oxide of Hf or Zr could be checked. Other temperatures are nearly unchecked, and the cold values can be much lower still, as Si₃N₄'s was at 100 K.", "at_300_k_w_per_m_k": 0.827, "along_x_y_and_z_at_300_k_w_per_m_k": [0.746, 0.848, 0.885], "by_temperature_w_per_m_k": {"100 K": 0.41, "150 K": 0.565, "200 K": 0.68, "250 K": 0.765, "300 K": 0.827, "400 K": 0.906, "500 K": 0.952, "600 K": 0.98}}, "dielectric_response": {"method": "Perturbation theory in r²SCAN+rVV10 by our DFT code, on a shifted 2×2×2 mesh, with the ions' part from the harmonic modes at Γ. One soft mode can dominate that part in a cell.", "known_error": "These weren't themselves checked against measurements. In 356 oxide cells both constants were a median 2% above those of a method in VASP, whose static constant erred by about 25% against measured oxides. That one was 1.6 to 1.8 times too high for five of nine films with much La or Zr, and only 0.4 to 0.6 of the four highest measured constants, those of Nb₂O₅, SrTa₂O₆, LaLuO₃ and a bismuth borate.", "electronic_dielectric_constant": 4.46, "static_dielectric_constant": 19.9, "mean_born_charges_e": {"Lu": 3.82, "O": -2.48, "Ta": 5.78, "Zr": 5.28}}, "run_times": ["r²SCAN+rVV10 relaxation, perturbation theory with a field and Allen–Feldman sums in our DFT code (101 atoms): 544 s on 16 vCPUs (AMD EPYC)."]}